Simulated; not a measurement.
{"material": "amorphous Fe₅₆B₂₄Ti₂₀", "nominal_atomic_percent": {"B": 24.0, "Fe": 56.0, "Ti": 20.0}, "how_its_cells_were_made": "The learned potential PET-OMat-S 1.0 cooled 4 melts of about 100 atoms (starting temperature 2500 to 2800 K) at 69 to 77 K/ps, with its pressure corrected to DFT's, to 45% of their starting temperature, and then to 300 K in a few ps. VASP, in r²SCAN at one k-point, with collinear spin from a ferromagnetic start, then relaxed each glass's atoms and volume at 0 K. So fast a quench leaves more disorder than a real glass has, and the composition may really crystallise or unmix.", "cell": "Number 2 of 4. One cell's values scatter about the glass's.", "atoms_in_the_cell": {"B": 24, "Fe": 56, "Ti": 20}, "structure": {"method": "A learned potential's quench, relaxed in r²SCAN by VASP.", "cubic_cell_side_angstrom": 10.387, "positions_angstrom": {"B": [[4.63, 8.53, 5.64], [8.71, 0.11, 3.59], [8.93, 9.33, 0.79], [4.5, 5.23, 0.15], [5.83, 5.9, 6.5], [3.0, 9.24, 8.68], [9.64, 10.28, 2.12], [10.12, 5.22, 10.29], [0.79, 7.01, 3.7], [8.29, 7.57, 5.27], [7.31, 1.02, 6.58], [7.0, 6.27, 7.84], [2.79, 0.43, 1.63], [1.67, 4.11, 6.61], [6.06, 0.44, 7.77], [5.42, 6.69, 0.18], [8.75, 3.86, 7.66], [6.42, 2.16, 2.35], [8.44, 5.75, 2.87], [5.0, 1.56, 10.33], [4.28, 9.74, 4.52], [4.49, 1.05, 4.9], [7.46, 8.59, 1.31], [1.45, 5.36, 10.2]], "Fe": [[2.2, 5.82, 8.05], [3.78, 9.96, 0.04], [0.93, 1.16, 1.96], [0.04, 7.95, 5.48], [6.55, 4.28, 7.63], [0.45, 6.95, 9.33], [9.33, 1.54, 5.15], [4.53, 6.57, 4.87], [9.65, 9.32, 9.16], [2.9, 0.5, 3.67], [8.76, 5.55, 8.78], [6.81, 4.17, 2.52], [5.17, 2.13, 6.54], [4.8, 3.34, 1.22], [4.99, 3.27, 9.11], [2.94, 1.99, 0.08], [0.06, 9.92, 6.82], [6.95, 2.34, 0.48], [4.8, 2.61, 3.59], [9.43, 0.97, 0.19], [3.61, 8.92, 2.4], [1.45, 8.27, 7.68], [8.87, 4.59, 1.35], [9.04, 7.11, 0.48], [5.43, 8.54, 0.96], [7.0, 6.35, 4.18], [0.08, 5.83, 7.01], [7.72, 9.71, 7.72], [4.26, 0.85, 8.52], [8.93, 7.68, 7.4], [7.76, 2.94, 6.15], [2.57, 6.76, 2.9], [1.47, 0.51, 8.89], [5.02, 6.08, 8.58], [0.61, 6.21, 1.64], [5.78, 10.14, 5.95], [2.81, 2.58, 7.81], [10.11, 3.75, 5.91], [8.34, 9.62, 5.43], [3.67, 7.45, 7.15], [5.12, 8.95, 8.34], [2.75, 4.8, 1.43], [8.49, 3.96, 4.11], [4.96, 0.69, 1.88], [7.07, 6.68, 1.71], [1.87, 5.76, 5.33], [6.48, 7.81, 6.45], [7.47, 0.14, 1.99], [2.72, 2.57, 2.46], [3.03, 4.29, 9.55], [8.87, 3.26, 9.78], [6.99, 2.1, 8.48], [0.97, 1.82, 6.58], [3.48, 4.62, 3.82], [8.07, 5.49, 6.23], [9.61, 6.02, 4.53]], "Ti": [[8.93, 2.2, 2.43], [0.74, 3.26, 0.75], [3.03, 10.35, 6.55], [6.77, 4.92, 10.21], [4.87, 6.09, 2.3], [6.82, 1.28, 4.34], [7.17, 7.76, 9.46], [3.14, 7.2, 10.26], [9.29, 1.48, 7.86], [0.57, 3.8, 8.56], [9.09, 8.16, 2.99], [5.96, 4.21, 4.93], [0.8, 4.32, 3.43], [6.19, 8.74, 3.56], [0.99, 9.17, 0.77], [2.62, 2.58, 5.08], [6.74, 10.36, 10.04], [2.47, 8.31, 4.79], [3.95, 4.59, 6.76], [0.56, 10.36, 4.18]]}}, "density": {"method": "The volume that VASP's r²SCAN gave after the learned potential's quench.", "known_error": "Against 31 measured amorphous metals it was 3% high on average, and its root-mean-square error in a change was 9%.", "g_per_cm3": 6.44}}